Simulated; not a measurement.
{"formula": "ScNiZn4", "space_group": "Pmma", "property": "electric field gradients and quadrupole couplings", "method": {"name": "r²SCAN", "program": "our DFT code", "known_error": "In our tests on 74 crystals, 83 quadrupole couplings of various elements lay typically 10% from the measured ones, and within 25% four times in five, though small ones can be far off."}, "notes": ["The gradients are for atoms at rest. Vzz is the tensor's principal value of largest size. A coupling is the size of eQVzz/h, for the isotope's tabulated quadrupole moment Q (Stone, IAEA, INDC(NDS)-0833, 2021). A site's number counts its element's sites in the structure's order.", "The gradient at Ni is less sure than the known error says. In our repeats of gradients over 0.3 × 10²¹ V/m² that passed our other checks, our DFT code's and VASP's sizes differed by over a quarter at 17 of 48 sites of Ni and 12 of 44 of Ir, against 4% of all others."], "caution": "Some of these results are doubtful; see the notes after them.", "structure": {"cell": {"a": 7.005, "b": 3.975, "c": 6.46}, "sites": [["Sc", "2e", 0.25, 0, 0.3873], ["Ni", "2e", 0.25, 0, 0.7698], ["Zn", "2a", 0, 0, 0], ["Zn", "2f", 0.25, 0.5, 0.0469], ["Zn", "4j", 0.057, 0.5, 0.6879]], "relaxed_in": "r²SCAN", "starting_structure": "a calculated one from the Alexandria database"}, "values": {"sites": {"Sc": {"Vzz_1e21_V_per_m2": -1.95, "asymmetry": 0.81, "Vzz_axis": "along c (towards a neighbouring Ni)", "isotope": "45Sc", "quadrupole_coupling_size_MHz": 10.4, "highest_NQR_line_MHz": 2.07}, "Ni": {"Vzz_1e21_V_per_m2": 3.77, "asymmetry": 0.05, "isotope": "61Ni", "quadrupole_coupling_size_MHz": 14.8, "highest_NQR_line_MHz": 7.39}, "Zn1": {"Vzz_1e21_V_per_m2": -6.73, "asymmetry": 0.07, "isotope": "67Zn", "quadrupole_coupling_size_MHz": 19.9, "highest_NQR_line_MHz": 5.95}, "Zn2": {"Vzz_1e21_V_per_m2": 4.75, "asymmetry": 0.25, "isotope": "67Zn", "quadrupole_coupling_size_MHz": 14.0, "highest_NQR_line_MHz": 4.15}, "Zn3": {"Vzz_1e21_V_per_m2": 4.21, "asymmetry": 0.6, "isotope": "67Zn", "quadrupole_coupling_size_MHz": 12.4, "highest_NQR_line_MHz": 3.51}}}, "ground_state": {"method": "r²SCAN", "program": "our DFT code", "energy_above_hull_meV_per_atom": 39, "magnetic_order": "none"}, "notes_on_the_results": {"notes": ["At Ni, Zn1, Zn2 and Zn3, a coarser mesh of k-points may change the gradient by up to a quarter, or by 0.04 × 10²¹ V/m² where it is small.", "Where the asymmetry is near 1, Vzz's sign and axis say little.", "The remaining notes are on the crystal's structure and ground state.", "The crystal lies 39 meV per atom above another structure of this formula, one from our own calculations in space group P-62m."]}, "run_times": {"this_property": ["Our DFT code, r²SCAN single point with electric field gradients, 2 runs (12 atoms): 16 s (540 k-points) and 23 s (1,040 k-points) on 16 vCPUs (AMD EPYC)."]}}